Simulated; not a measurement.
{"film": "amorphous SiO₂ of low density", "gas": "H₂", "method": "Plane-wave PAW DFT in VASP 6.6.1, at Γ, in fixed periodic cells with one neutral molecule or atom of the gas. The learned potential PET-MAD-S 1.6, with D3, proposed the sites and paths, and chose the optimiser's steps. Any structure here was then relaxed on r²SCAN+rVV10's own forces, with a cutoff of 400 eV and VASP's standard PAW datasets for most non-metals. Those settings also gave the vibrations, and leave multiple bonds such as N₂'s about 1% too long. Energies are single points at those structures, with more accurate datasets and a cutoff of 600 eV, in r²SCAN+rVV10, rev-vdW-DF2, PBE0-D3(BJ) and r²SCAN. The last lacks long-range dispersion, and any of them may prefer another site or path than the first's. Spin is assumed to be absent. Energies have no zero-point or thermal term, unless they say so.", "cells": "The film is modelled by 5 periodic cells, with no surface, which were chosen from 12 for a low energy and a wide gap. Each was built from chosen groups, with no dangling bond, by Wooten, Winer and Weaire's bond switching on our own rough springs, at a chosen 1.8 g/cm³, so its chemistry is assumed, and a deposited film has more defects. The learned potential PET-MAD-S 1.6 then relaxed each, with or without a brief anneal, and kept whichever of 60 or more local disturbances lowered it, and r²SCAN+rVV10 relaxed it to zero stress. This case tried 5 of them, with their atoms relaxed again in VASP.", "check_against_measurements": "This case has no verdict of its own. r²SCAN+rVV10's medians, with zero-point energy, were compared with measurements by marks that were set beforehand. Plain, melt-quenched amorphous SiO₂ passes, against silica glass. For He, Ne, H₂, O₂, Ar and N₂ the barriers to diffusion are off by 0.11 eV (14%) on average, and the permeabilities, at 200 to 1,000 °C, by a factor of 5. With Kr too, the permeabilities' activation energies are off by 0.16 eV (19%). Ar's barriers are too high, and O₂'s and N₂'s too low. SiO₂ of ordinary density that was built by bond switching is too open: its permeabilities are about 30 times too high, and their activation energies just miss their mark of 25%. A looser set of four barriers to diffusion, whose real films may differ from these cells, is off by 44%, and misses its mark of 35%. He's in amorphous ZrSiO₄ is within 1%, and water's is too low by under 10% in SiO₂ and by about a quarter in porous SiCOH, but H₂'s in hydrogenated carbon is six times too high. Against membranes that probably have pores or defects, with no mark, the activation energies of He and H₂ in SiC:H are six to eight times too high, and in the most methylated SiCOH, He's is about 20% too high and CO₂'s a third of the measured one. So a deposited film may pass a gas far more easily than these cells do.", "known_errors": "These are of the barrier to permeation in r²SCAN+rVV10, with percentages of the values' mean size. A case's cells scatter by 0.42 eV (37%) on average, as a standard deviation, so a median of five is itself rough. In cells of 22 films, nearly all of light elements, eight k-points or single points in a second code (our DFT code) each moved it by under 0.01 eV (under 1%) on average. Relaxing at the final settings moved it by 0.02 eV (1%), mostly through one cell that fell by a fifth. In the learned potential, eight copies of the cell with one molecule lowered it by 0.04 eV (3%) on average, and by up to 0.12 eV, in the 20 that converged. A harder search from another seed gave the same value, to 0.03 eV, in 24 of 28 cells, a lower one in two, a higher one in one, and no path in one. ", "film_alone": {"atoms_in_a_cell": {"Si": 36, "O": 72}, "density_g_per_cm3": 1.95, "median_gap_at_Γ_eV": {"r²SCAN+rVV10": 6.31, "rev-vdW-DF2": 5.48, "PBE0-D3(BJ)": 8.24, "r²SCAN": 6.42}}, "definitions": "A cell's path is the lowest that was found on which the gas can go on without end, in any one direction, through the periodic film. A window is a narrow place between two voids, and a top is a maximum of the energy along a path. The barrier to permeation is the highest top's energy minus the free gas's, and is negative where the whole path lies below that. The barrier to diffusion is that top's energy minus the cell's lowest site's, for a gas that has come to equilibrium among the sites. The gas has to stay whole, with no new covalent bond, though it may bind to a metal's ion, and H₂O, NH₃, HF and H₂ to any cation. Nothing here includes pinholes, cracks, grain boundaries, pores wider than a cell or transport after a reaction, any of which can carry far more in a real film. The potential searched the windows, dropping any hop in which the gas reacts, and it alone shows that a path joins up. DFT converged those of its tops that could be the highest, and their rivals, and then relaxed to both sides of the highest. A ring is a loop of the film's bonds at that top. The gas is followed in straight lines from the top to the minima on both sides, and may cross the smallest ring well before or after the top, which counts only if that ring is still whole. A larger ring is also named if one was found around the gas at the top. A top's lowest vibration is taken for the one along the path, and is left out. The gas's vibrations are harmonic, with the film held. One whose force constant is negative or under 0.05 eV/Å² is listed as soft, and is raised to that wherever it's used. The film's strain energy is that of its atoms as they stand, with the gas taken away, minus the relaxed film's. Two of the film's atoms count as bonded up to 0.33 Å beyond their covalent radii's sum, but not a metal to a metal, Si or Ge, nor two cations that only share an edge. A bond is listed as broken or made only if their distance also changes by more than 0.5 Å.", "cells_with_a_value": 5, "doubts": ["Some of these results are doubtful; see the notes after them."], "median_barrier_to_permeation_eV": {"r²SCAN+rVV10": -0.05, "rev-vdW-DF2": -0.03, "PBE0-D3(BJ)": -0.08, "r²SCAN": 0.02}, "methods_with_dispersion_agree_on_that": {"on_the_sign": true, "spread_eV": 0.05}, "median_barrier_to_diffusion_eV": {"r²SCAN+rVV10": 0.07, "rev-vdW-DF2": 0.09, "PBE0-D3(BJ)": 0.06, "r²SCAN": 0.07}, "r²SCAN+rVV10's_medians_with_the_gas's_zero-point_energy_eV": {"permeation": 0.0, "diffusion": 0.07}, "rough_permeability": {"about": "By transition-state theory at each cell's highest top alone: (kT/h) × (q_top/q_gas) × exp(−E/kT) × L²/(3V) ÷ RT. E is the barrier to permeation with no zero-point energy, L the path's repeat and V the cell's volume. q_top is the partition function of the gas's vibrations there, less the lowest, and q_gas the free ideal gas's in a unit volume, both from the bottoms of their wells. Every method takes r²SCAN+rVV10's vibrations. For a dilute gas, the flux through a film is this times the difference in pressure, divided by the thickness. It leaves out other paths and tops, tunnelling, the film's own motion and any change in the film on heating. It's therefore uncertain by a power of ten at best, and by many where the barrier is high, the film is cold or the cells differ. The barrier to diffusion is so low here that the gas would hardly hop, and this may be far too high.", "median_log10_of_mol_per_m_s_Pa": {"25 °C": {"r²SCAN+rVV10": -12.1, "rev-vdW-DF2": -12.5, "PBE0-D3(BJ)": -11.6, "r²SCAN": -13.3}, "200 °C": {"r²SCAN+rVV10": -12.1, "rev-vdW-DF2": -12.3, "PBE0-D3(BJ)": -11.7, "r²SCAN": -12.8}, "400 °C": {"r²SCAN+rVV10": -12.0, "rev-vdW-DF2": -12.1, "PBE0-D3(BJ)": -11.7, "r²SCAN": -12.5}, "900 °C": {"r²SCAN+rVV10": -11.8, "rev-vdW-DF2": -11.9, "PBE0-D3(BJ)": -11.6, "r²SCAN": -12.1}}, "r²SCAN+rVV10's_in_each_cell": {"25 °C": [-12.1, -11.7, -12.7, -16.5, -11.0], "200 °C": [-12.1, -11.7, -12.4, -15.0, -11.0], "400 °C": [-12.0, -11.6, -12.2, -14.2, -11.0], "900 °C": [-11.8, -11.4, -11.9, -13.2, -10.8]}}, "by_cell": {"cell 1": {"search": "The potential tried 72 windows and relaxed 60 hops among 60 sites, in 17,650 force calls. The path repeats after 12.0 Å. DFT was run at 8 of its 8 tops, and at 5 of rival paths.", "highest_top": {"energy_above_the_free_gas_eV": {"r²SCAN+rVV10": -0.05, "rev-vdW-DF2": -0.03, "PBE0-D3(BJ)": -0.08, "r²SCAN": 0.02}, "r²SCAN+rVV10": {"it_is": "a converged saddle", "zero-point_energy_above_the_free_gas's_eV": 0.06, "gas's_wavenumbers_per_cm": ["soft", 190, 240, 350, 4390], "gas's_bonds_Å": [0.744], "nearest_contacts_Å": "H···O 2.58, H···O 2.68, H···O 2.71, H···O 2.81, H···O 2.85, H···Si 3.22", "gas's_Bader_charge": 0.0, "from_its_centre_to_the_untouched_film's_nearest_atom_Å": 2.79, "film's_largest_move_Å": "O 0.07", "film's_strain_energy_eV": 0.0, "film's_bonds_changed": "none", "gas's_atoms_from_its_centre_Å": "H 0.13 -0.32 0.13; H -0.13 0.32 -0.13", "film's_atoms_within_4_Å_of_that_centre": "O -2.50 0.98 -0.89; O 1.67 -0.30 2.37; O 1.65 -1.45 -1.94; O 2.05 -2.15 0.54; O -1.86 2.00 1.40; O 0.44 1.96 2.75; Si 2.73 -1.33 1.75; Si -3.10 1.57 0.48; Si 2.59 -2.32 -0.98; Si -1.17 2.13 2.84; O 0.45 -0.05 -3.76; Si 1.39 0.85 3.45; Si -3.22 0.16 -2.08; Si 1.83 -0.79 -3.40; O -2.16 0.26 -3.29"}}, "barrier_to_diffusion_eV": {"r²SCAN+rVV10": 0.07, "rev-vdW-DF2": 0.09, "PBE0-D3(BJ)": 0.06, "r²SCAN": 0.07}, "the_step_across_that_top_in_r²SCAN+rVV10": {"gas's_move_Å": 5.3, "film's_largest_move_Å": 0.0, "smallest_ring_found_that_the_gas_passes_through": "Si₈O₈", "top_above_the_minima_on_its_two_sides,_at_the_relaxations'_settings_eV": [0.07, 0.06]}}, "cell 2": {"search": "The potential tried 79 windows and relaxed 107 hops among 62 sites, in 22,781 force calls. The path repeats after 12.5 Å. DFT was run at 8 of its 8 tops, and at 1 of rival paths.", "highest_top": {"energy_above_the_free_gas_eV": {"r²SCAN+rVV10": -0.05, "rev-vdW-DF2": -0.06, "PBE0-D3(BJ)": -0.09, "r²SCAN": 0.01}, "r²SCAN+rVV10": {"it_is": "the highest of a few structures that were relaxed across the path, as no saddle converged near the proposed one", "zero-point_energy_above_the_free_gas's_eV": 0.05, "gas's_wavenumbers_per_cm": ["soft", 150, 180, 310, 4390], "gas's_bonds_Å": [0.744], "nearest_contacts_Å": "H···O 2.56, H···O 2.57, H···O 2.92, H···O 2.99, H···O 3.13, H···O 3.20", "gas's_Bader_charge": 0.0, "from_its_centre_to_the_untouched_film's_nearest_atom_Å": 2.84, "film's_largest_move_Å": "O 0.06", "film's_strain_energy_eV": 0.0, "film's_bonds_changed": "none", "gas's_atoms_from_its_centre_Å": "H 0.03 0.29 0.23; H -0.03 -0.29 -0.23", "film's_atoms_within_4_Å_of_that_centre": "O -1.07 2.58 0.63; O -0.98 -2.59 -0.86; O 2.71 1.33 0.76; O 1.64 -2.77 -0.15; O 1.21 3.08 -0.53; O -2.39 1.01 2.19; Si 0.25 -3.54 -0.42; Si -0.25 3.66 -0.25; Si -2.44 2.45 1.44; O -2.52 -1.28 -2.53; Si 2.59 2.86 0.25; O -3.86 0.31 -0.88"}}, "barrier_to_diffusion_eV": {"r²SCAN+rVV10": 0.05, "rev-vdW-DF2": 0.02, "PBE0-D3(BJ)": 0.02, "r²SCAN": 0.02}, "the_step_across_that_top_in_r²SCAN+rVV10": {"gas's_move_Å": 3.8, "film's_largest_move_Å": 0.1, "smallest_ring_found_that_the_gas_passes_through": "Si₁₀O₁₀", "top_above_the_minima_on_its_two_sides,_at_the_relaxations'_settings_eV": [0.02, 0.04]}}, "cell 3": {"search": "The potential tried 75 windows and relaxed 65 hops among 59 sites, in 17,882 force calls. The path repeats after 12.1 Å. DFT was run at 6 of its 6 tops, and at 6 of rival paths.", "highest_top": {"energy_above_the_free_gas_eV": {"r²SCAN+rVV10": -0.02, "rev-vdW-DF2": -0.01, "PBE0-D3(BJ)": -0.06, "r²SCAN": 0.05}, "r²SCAN+rVV10": {"it_is": "a converged saddle", "zero-point_energy_above_the_free_gas's_eV": 0.06, "gas's_wavenumbers_per_cm": [130, 140, 250, 410, 4390], "gas's_bonds_Å": [0.744], "nearest_contacts_Å": "H···O 2.52, H···O 2.56, H···O 2.74, H···O 2.95, H···Si 3.07, H···Si 3.25", "gas's_Bader_charge": 0.0, "from_its_centre_to_the_untouched_film's_nearest_atom_Å": 2.68, "film's_largest_move_Å": "O 0.06", "film's_strain_energy_eV": 0.01, "film's_bonds_changed": "none", "gas's_atoms_from_its_centre_Å": "H -0.03 -0.09 0.36; H 0.03 0.09 -0.36", "film's_atoms_within_4_Å_of_that_centre": "O -1.27 -2.12 1.19; O 1.80 1.56 -1.47; O -0.23 2.81 -0.44; O 1.26 -2.73 0.52; Si -0.30 -3.14 0.40; Si 1.27 3.02 -0.97; O -0.72 -3.31 -1.18; Si 3.36 1.09 -1.38; O 3.78 0.46 0.06; Si -2.68 -1.94 1.98"}}, "barrier_to_diffusion_eV": {"r²SCAN+rVV10": 0.1, "rev-vdW-DF2": 0.13, "PBE0-D3(BJ)": 0.1, "r²SCAN": 0.09}, "the_step_across_that_top_in_r²SCAN+rVV10": {"gas's_move_Å": 3.9, "film's_largest_move_Å": 0.0, "smallest_ring_found_that_the_gas_passes_through": "Si₉O₉", "top_above_the_minima_on_its_two_sides,_at_the_relaxations'_settings_eV": [0.08, 0.07]}}, "cell 4": {"search": "The potential tried 72 windows and relaxed 37 hops among 49 sites, in 21,187 force calls. The path repeats after 12.5 Å. DFT was run at 2 of its 5 tops, and at 3 of rival paths.", "highest_top": {"energy_above_the_free_gas_eV": {"r²SCAN+rVV10": 0.17, "rev-vdW-DF2": 0.21, "PBE0-D3(BJ)": 0.15, "r²SCAN": 0.26}, "r²SCAN+rVV10": {"it_is": "a converged saddle", "zero-point_energy_above_the_free_gas's_eV": 0.08, "gas's_wavenumbers_per_cm": ["soft", 250, 380, 550, 4440], "gas's_bonds_Å": [0.741], "nearest_contacts_Å": "H···O 2.15, H···O 2.30, H···O 2.49, H···O 2.90, H···Si 3.01, H···Si 3.02", "gas's_Bader_charge": 0.0, "from_its_centre_to_the_untouched_film's_nearest_atom_Å": 2.32, "film's_largest_move_Å": "O 0.24", "film's_strain_energy_eV": 0.06, "film's_bonds_changed": "none", "gas's_atoms_from_its_centre_Å": "H -0.30 -0.22 0.00; H 0.30 0.21 0.00", "film's_atoms_within_4_Å_of_that_centre": "O -1.88 -1.22 -1.06; O 0.54 2.43 0.56; O 2.12 -1.37 0.64; O 2.43 0.93 1.83; O -0.87 2.55 -1.70; Si -1.30 -1.52 -2.54; Si -0.67 3.17 -0.23; Si 2.01 2.36 1.22; Si 2.59 -0.66 2.03; O -0.95 -0.11 -3.26; O -0.67 -2.64 2.28; O 0.06 -2.42 -2.63; Si -3.02 -1.92 -0.12; O 1.53 -1.20 3.11; Si 3.14 -1.85 -0.51; O -1.92 3.12 0.81; O -3.51 -1.14 1.22; O 2.53 -2.33 -1.89; O 1.63 -0.53 -3.57"}}, "barrier_to_diffusion_eV": {"r²SCAN+rVV10": 0.28, "rev-vdW-DF2": 0.32, "PBE0-D3(BJ)": 0.29, "r²SCAN": 0.3}, "the_step_across_that_top_in_r²SCAN+rVV10": {"gas's_move_Å": 3.4, "film's_largest_move_Å": 0.1, "smallest_ring_found_that_the_gas_passes_through": "Si₇O₇", "larger_ring_found_around_the_gas_at_the_top": "Si₉O₉", "top_above_the_minima_on_its_two_sides,_at_the_relaxations'_settings_eV": [0.24, 0.2]}}, "cell 5": {"search": "The potential tried 80 windows and relaxed 88 hops among 74 sites, in 20,831 force calls. The path repeats after 12.3 Å. DFT was run at 7 of its 8 tops, and at 9 of rival paths.", "highest_top": {"energy_above_the_free_gas_eV": {"r²SCAN+rVV10": -0.06, "rev-vdW-DF2": -0.07, "PBE0-D3(BJ)": -0.09, "r²SCAN": -0.01}, "r²SCAN+rVV10": {"it_is": "the highest of a few structures that were relaxed across the path, as no saddle converged near the proposed one", "zero-point_energy_above_the_free_gas's_eV": 0.03, "gas's_wavenumbers_per_cm": ["soft", "soft", "soft", 140, 4380], "gas's_bonds_Å": [0.744], "nearest_contacts_Å": "H···O 2.95, H···O 3.09, H···O 3.28, H···Si 3.55, H···O 3.74, H···O 3.87", "gas's_Bader_charge": 0.0, "from_its_centre_to_the_untouched_film's_nearest_atom_Å": 3.24, "film's_largest_move_Å": "O 0.01", "film's_strain_energy_eV": 0.0, "film's_bonds_changed": "none", "gas's_atoms_from_its_centre_Å": "H 0.20 0.30 0.09; H -0.20 -0.30 -0.09", "film's_atoms_within_4_Å_of_that_centre": "O -1.94 -2.28 1.25; O -2.24 1.57 -1.83; O -0.53 3.23 -0.58; Si -1.20 2.81 -2.00; O 0.00 2.42 -2.99"}}, "barrier_to_diffusion_eV": {"r²SCAN+rVV10": 0.06, "rev-vdW-DF2": 0.05, "PBE0-D3(BJ)": 0.05, "r²SCAN": 0.03}, "the_step_across_that_top_in_r²SCAN+rVV10": {"gas's_move_Å": 1.3, "film's_largest_move_Å": 0.0, "smallest_ring_found_that_the_gas_passes_through": "our search found none, but can miss a large one", "top_above_the_minima_on_its_two_sides,_at_the_relaxations'_settings_eV": [0.01, 0.0]}}}, "notes_on_the_results": {"doubts": ["In cell 3, r²SCAN+rVV10 confirmed no saddle at 1 of the path's tops, and slid well aside and below the proposal there, so the value may be too low."]}, "run_times": ["r²SCAN+rVV10 relaxation and vibrations of the free gas, in VASP (2 atoms): 198 s on 16 vCPUs (AMD EPYC).", "single points in r²SCAN+rVV10, then rev-vdW-DF2, then r²SCAN, then PBE0-D3(BJ), in VASP, 16 runs (2 to 110 atoms): 162 to 2,190 s each on 16 vCPUs (AMD EPYC, Intel Xeon).", "r²SCAN+rVV10 relaxation of the film alone, in VASP, 5 runs (108 atoms): 182 to 556 s each on 16 vCPUs (AMD EPYC, Intel Xeon).", "the search for sites and paths with the learned potential PET-MAD-S 1.6, 5 runs (110 atoms): 2,842 to 4,484 s each on 16 vCPUs (AMD EPYC).", "r²SCAN+rVV10 relaxation of the gas at a site, in VASP, 20 runs (110 atoms): 140 to 603 s each on 16 vCPUs (AMD EPYC, Intel Xeon).", "r²SCAN+rVV10 search for the saddle at a top, in VASP, 55 runs (110 atoms): 304 to 3,197 s each on 16 vCPUs (AMD EPYC, Intel Xeon).", "r²SCAN+rVV10 relaxations from both sides of the highest top, in VASP, 5 runs (110 atoms): 526 to 1,769 s each on 16 vCPUs (AMD EPYC, Intel Xeon).", "single points in r²SCAN+rVV10, in VASP, 10 runs (108 atoms): 225 to 426 s each on 16 vCPUs (AMD EPYC, Intel Xeon).", "r²SCAN+rVV10 vibrations of the gas in the held film, in VASP, 10 runs (110 atoms): 552 to 962 s each on 16 vCPUs (AMD EPYC)."]}